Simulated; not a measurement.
{"material": "amorphous Al₄₅B₃₉Si₁₆ oxynitride with 46% N", "nominal_atomic_percent": {"Al": 19.7, "B": 17.07, "N": 25.86, "O": 30.36, "Si": 7.0}, "how_its_cells_were_made": "The learned potential PET-MAD-S 1.6 cooled 6 melts of about 100 atoms (starting temperature 3600 to 4200 K) at 100 to 120 K/ps, with its pressure corrected to DFT's, to 45% of their starting temperature, and then to 300 K in a few ps. VASP, in r²SCAN+rVV10 without spin, then relaxed each glass's atoms and volume at 0 K. Springs kept the hot anions from pairing. So fast a quench leaves more disorder than a real glass has, and the composition may really crystallise or unmix.", "cell": "Number 1 of 6. One cell's values scatter about the glass's.", "atoms_in_the_cell": {"Al": 19, "B": 16, "N": 25, "O": 29, "Si": 7}, "structure": {"method": "A learned potential's quench, last relaxed in r²SCAN+rVV10 by our DFT code.", "cubic_cell_side_angstrom": 9.999, "positions_angstrom": {"Al": [[6.92, 8.23, 9.95], [8.07, 3.85, 6.66], [6.77, 0.22, 2.82], [9.25, 8.12, 8.66], [6.94, 6.22, 7.11], [2.37, 8.93, 2.38], [8.13, 7.86, 4.37], [4.58, 4.24, 7.31], [2.2, 3.37, 8.29], [0.96, 7.5, 4.99], [4.48, 7.36, 8.19], [0.24, 2.35, 6.08], [5.87, 8.97, 5.82], [8.34, 4.82, 4.4], [5.56, 5.29, 4.48], [9.96, 1.13, 3.01], [4.79, 8.87, 0.93], [4.51, 2.49, 0.22], [2.71, 1.36, 4.57]], "B": [[1.42, 0.92, 8.42], [7.34, 2.41, 0.09], [6.35, 6.31, 1.81], [2.55, 7.25, 0.05], [5.13, 1.54, 6.38], [0.26, 5.37, 5.37], [3.04, 9.76, 9.69], [9.38, 8.84, 6.6], [0.72, 9.84, 5.14], [8.47, 5.9, 8.85], [2.14, 6.32, 2.41], [9.39, 8.61, 1.8], [0.23, 9.86, 0.58], [5.52, 7.95, 3.33], [2.78, 5.26, 5.89], [3.32, 1.36, 1.75]], "N": [[0.67, 0.95, 9.72], [6.04, 6.56, 3.21], [6.94, 4.92, 5.67], [3.43, 2.76, 1.69], [3.82, 0.73, 0.48], [6.2, 2.74, 0.9], [1.33, 1.98, 7.48], [9.52, 8.99, 5.14], [1.59, 5.87, 5.51], [2.53, 9.91, 8.31], [9.65, 4.05, 5.64], [3.97, 0.87, 5.89], [8.65, 9.59, 7.59], [8.59, 3.03, 0.41], [6.36, 8.88, 4.05], [0.55, 9.56, 2.02], [2.87, 8.58, 0.55], [1.89, 6.36, 0.96], [1.94, 9.14, 5.5], [7.71, 3.74, 3.08], [7.69, 7.08, 8.7], [1.17, 3.79, 9.72], [0.79, 1.22, 4.7], [9.35, 6.33, 4.66], [9.23, 8.81, 0.34]], "O": [[9.77, 5.02, 1.71], [9.76, 6.09, 9.33], [2.86, 3.07, 4.35], [6.25, 0.58, 6.67], [6.46, 9.51, 1.2], [8.03, 4.83, 8.1], [2.81, 4.41, 7.0], [3.97, 3.31, 8.78], [4.1, 5.41, 5.46], [7.26, 5.47, 1.2], [4.36, 8.41, 2.68], [8.58, 7.96, 2.61], [2.75, 5.23, 2.91], [7.02, 7.65, 6.08], [5.06, 4.04, 3.25], [5.77, 7.14, 0.88], [5.76, 1.57, 3.3], [2.9, 0.62, 2.87], [4.32, 8.38, 6.68], [5.42, 2.82, 6.63], [1.84, 7.42, 3.21], [5.31, 5.83, 7.79], [7.16, 1.56, 8.96], [5.33, 8.62, 9.09], [0.59, 2.38, 2.01], [8.42, 2.12, 6.71], [8.31, 0.89, 2.92], [0.12, 7.81, 7.16], [2.94, 6.87, 8.81]], "Si": [[6.25, 2.94, 2.63], [8.32, 4.28, 1.59], [7.68, 0.93, 7.57], [0.27, 2.52, 0.44], [3.4, 3.76, 3.02], [3.11, 9.58, 6.67], [0.73, 5.26, 0.4]]}}, "density": {"method": "The volume that VASP's r²SCAN+rVV10 gave after the learned potential's quench.", "known_error": "It was 4% from the measured density (root mean square) in 45 oxide glasses and dense films.", "g_per_cm3": 2.82}, "thermal_conductivity": {"method": "Calculated by the harmonic theory of Allen and Feldman, in r²SCAN+rVV10 without spin, by our plane-wave PAW DFT code. That relaxed the cell's atoms again at its volume, to 0.003 eV/Å, and found its force constants by perturbation theory, at 500 eV and Γ. They were interpolated to 4×4×4 wavevectors, with the long-ranged forces of the Born charges. A mode's diffusivity sums its couplings to the others by the heat flux, and we gave that sum's delta function a Gaussian's standard deviation of 1.9 meV, which is four spacings of the lower half of the modes. The modes have Bose–Einstein statistics, and the structure is frozen at every temperature. Anharmonicity, the long free paths of sound waves, any electrons' heat and a film's interfaces are left out.", "known_error": "It usually reads low, and it failed its check on films. For about 55 bulk oxide glasses at room temperature, it gave a median 0.8 of the measured value, and 0.65 to 1.1 for eight in ten. About a quarter of those were measured as diffusivities, which we multiplied by our own heat capacities. For 19 oxide and nitride films the median was 0.8 too, but that range was 0.5 to 1.6, and it predicted the changes between one laboratory's films no better than assuming none. In–Zn and In–Ga–Zn oxides read 0.45 to 0.75, and no oxide of Hf or Zr could be checked. Other temperatures are nearly unchecked, and the cold values can be much lower still, as Si₃N₄'s was at 100 K.", "at_300_k_w_per_m_k": 1.19, "along_x_y_and_z_at_300_k_w_per_m_k": [1.15, 1.27, 1.15], "by_temperature_w_per_m_k": {"100 K": 0.473, "150 K": 0.736, "200 K": 0.934, "250 K": 1.08, "300 K": 1.19, "400 K": 1.34, "500 K": 1.43, "600 K": 1.49}}, "dielectric_response": {"method": "Perturbation theory in r²SCAN+rVV10 by our DFT code, on a shifted 2×2×2 mesh, with the ions' part from the harmonic modes at Γ. One soft mode can dominate that part in a cell.", "known_error": "These weren't themselves checked against measurements. In 356 oxide cells both constants were a median 2% above those of a method in VASP, whose static constant erred by about 25% against measured oxides. That one was 1.6 to 1.8 times too high for five of nine films with much La or Zr, and only 0.4 to 0.6 of the four highest measured constants, those of Nb₂O₅, SrTa₂O₆, LaLuO₃ and a bismuth borate.", "electronic_dielectric_constant": 3.25, "static_dielectric_constant": 9.1, "mean_born_charges_e": {"Al": 2.81, "B": 2.07, "N": -2.2, "O": -1.9, "Si": 3.34}}, "run_times": ["r²SCAN+rVV10 relaxation, perturbation theory with a field and Allen–Feldman sums in our DFT code (96 atoms): 250 s on 16 vCPUs (AMD EPYC)."]}